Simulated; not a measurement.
{"formula": "Ti2V2W3", "space_group": "R-3m", "property": "Bader charges", "method": {"name": "r²SCAN, with Bader's analysis of the density", "program": "our DFT code", "known_error": "In our tests on over 100 crystals, our DFT code's and VASP's mean charges of an element differed by 0.01 e in the median, and by about 0.3 e at most, in perchlorates, where our DFT code's match a calculation with all the electrons."}, "notes": ["Sites are numbered by element in the order of the structure's list, and are given only where an element's atoms differ by 0.05 e or more.", "A Bader charge is not an oxidation state: in a salt it's usually smaller, and in an alloy it also counts how the atoms share the space.", "Our own script averages the atoms' charges, and gives any maximum of the density on a bond between two like atoms of a non-metal or metalloid to those atoms.", "Electrons between the atoms, as in an electride, count as an atom's unless the density has a maximum there.", "The values leave out spin–orbit coupling.", "The remaining notes are on the crystal's structure and ground state.", "r²SCAN can give a metal moments that are too large, or that the real one lacks, and can choose the wrong order."], "structure": {"cell": {"a": 4.418, "c": 19.139}, "sites": [["Ti", "6c", 0, 0, 0.4252], ["V", "6c", 0, 0, 0.2866], ["W", "3a", 0, 0, 0], ["W", "6c", 0, 0, 0.1451]], "relaxed_in": "r²SCAN", "starting_structure": "a calculated one from the Alexandria database"}, "values": {"mean_charges_e": {"Ti": 1.16, "V": 0.48, "W": -1.09}, "charges_of_unlike_sites_e": {"W1": -1.41, "W2": -0.94}, "mean_basin_volumes_Å3": {"Ti": 10.3, "V": 12.1, "W": 21.0}}, "ground_state": {"method": "r²SCAN", "program": "our DFT code", "energy_above_hull_meV_per_atom": 22, "magnetic_order": "ferromagnetic"}, "run_times": {"this_property": ["Our DFT code, r²SCAN single point with Bader charges (7 atoms, 864 k-points, spin-polarised): 75 s on 4 vCPUs (AMD EPYC)."]}}